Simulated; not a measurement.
{"formula": "Ca5Au5Zn2", "space_group": "C2/m", "property": "plasma frequency and Fermi velocity", "method": {"name": "r²SCAN", "program": "The DFT code and BoltzTraP2 26.3.1", "known_error": "In our tests on 28 metals, its plasma frequencies missed the measured ones by 13% in the median and were mostly too high, most of all in the magnets Fe and FeSn, at 1.7 and 2.6 times the measured."}, "notes": ["BoltzTraP2 interpolated the bands from 4212 irreducible k-points. The sums over the Fermi surface are at 300 K, without spin–orbit coupling. The plasma frequency is Drude's, unscreened. All electrons are taken to have one mean free path λ, which isn't calculated. Correlations that make electrons heavier are left out."], "values": {"plasma_frequency_eV": 3.88, "rms_fermi_velocity_1e5_m_per_s": 5.34, "resistivity_times_mean_free_path_1e-16_ohm_m2": 19.1, "lowest_plasma_frequency_eV": 3.53, "highest_plasma_frequency_eV": 4.05, "resistivity_times_mean_free_path_along_best_axis_1e-16_ohm_m2": 17.1, "resistivity_times_mean_free_path_along_worst_axis_1e-16_ohm_m2": 23.7}, "structure": {"cell": {"a": 15.507, "b": 4.255, "c": 11.273, "beta": 130.23}, "sites": [["Ca", "2a", 0, 0, 0], ["Ca", "4i", 0.0992, 0, 0.4146], ["Ca", "4i", 0.2003, 0, 0.8262], ["Au", "2d", 0, 0.5, 0.5], ["Au", "4i", 0.2619, 0, 0.334], ["Au", "4i", 0.4382, 0, 0.1517], ["Zn", "4i", 0.355, 0, 0.7379]], "relaxed_in": "r²SCAN", "starting_structure": "a calculated one from the Alexandria database"}, "ground_state": {"method": "r²SCAN", "program": "dft", "energy_above_hull_meV_per_atom": 70, "magnetic_order": "none"}, "notes_on_the_results": {"notes": ["The plasma frequency is 4.05 eV along b, 4.04 at 5° from a and 3.53 at 5° from the normal to the ab plane, with a root mean square of 3.88. On their own k-mesh, these sums have 0.48 states per eV and atom at the Fermi level.", "The resistivity times λ is 17.1 × 10⁻¹⁶ Ω m² along b, 17.7 at 10° from a and 23.7 at 10° from the normal to the ab plane, with a harmonic mean of 19.1."]}, "run_times": {"this_property": ["r²SCAN single point with band energies, 13 runs (12 atoms, 180 k-points): from 15 s (bands at 88 k-points) to 46 s (bands at 1,053 k-points) on 16 vCPUs (AMD EPYC), summing to 7.7 min.", "BoltzTraP2, band interpolation and Boltzmann transport, 4 runs (12 atoms, 7 bands): from 4 s (88 irreducible k-points) to 12 s (1,574 irreducible k-points) on 4 vCPUs (AMD EPYC), summing to 29 s.", "BoltzTraP2, band interpolation and Boltzmann transport (12 atoms, 7 bands, 4,212 irreducible k-points): 44 s on 32 vCPUs (Intel Xeon).", "Together these used 2.5 vCPU-hours."]}}